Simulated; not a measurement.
{"formula": "Mn3ZnC2", "space_group": "P6_3/mmc", "property": "plasma frequency and Fermi velocity", "method": {"name": "r²SCAN", "program": "The DFT code and BoltzTraP2 26.3.1", "known_error": "In our tests on 28 metals, its plasma frequencies missed the measured ones by 13% in the median and were mostly too high, most of all in the magnets Fe and FeSn, at 1.7 and 2.6 times the measured."}, "notes": ["BoltzTraP2 interpolated the bands from 960 irreducible k-points. The sums over the Fermi surface are at 300 K, without spin–orbit coupling. The plasma frequency is Drude's, unscreened. All electrons are taken to have one mean free path λ, which isn't calculated. Correlations that make electrons heavier are left out.", "These are the figures of the magnetic order that is given, and can change much with that order.", "The remaining notes are on the crystal's structure and ground state.", "r²SCAN can give a metal moments that are too large, or that the real one lacks, and can choose the wrong order."], "caution": "The crystal's structure or ground state is in some doubt; see the notes after the results.", "structure": {"cell": {"a": 2.892, "c": 17.348}, "sites": [["Mn", "2a", 0, 0, 0], ["Mn", "4f", "1/3", "2/3", 0.1287], ["Zn", "2b", 0, 0, 0.25], ["C", "4f", "1/3", "2/3", 0.5724]], "relaxed_in": "r²SCAN", "starting_structure": "a calculated one from the Open Quantum Materials Database"}, "values": {"plasma_frequency_eV": 2.74, "rms_fermi_velocity_1e5_m_per_s": 2.91, "resistivity_times_mean_free_path_1e-16_ohm_m2": 21.5, "lowest_plasma_frequency_eV": 2.66, "highest_plasma_frequency_eV": 2.91, "resistivity_times_mean_free_path_along_best_axis_1e-16_ohm_m2": 19.8, "resistivity_times_mean_free_path_along_worst_axis_1e-16_ohm_m2": 22.6, "spin_polarisation_of_current_percent": 36}, "ground_state": {"method": "r²SCAN", "program": "dft", "energy_above_hull_meV_per_atom": 73, "magnetic_order": "ferromagnetic", "kind_of_order_is_decided_in_this_method": false}, "notes_on_the_results": {"notes": ["The plasma frequency is 2.66 eV in the ab plane and 2.91 along c, with a root mean square of 2.74.", "The resistivity times λ is 22.6 × 10⁻¹⁶ Ω m² in the ab plane and 19.8 along c, with a harmonic mean of 21.5.", "The mean plasma frequency is 2.26 eV for the majority spin and 1.55 eV for the minority spin, which add in squares. In these sums the two spins have 0.13 and 0.22 states per eV and atom, with root-mean-square velocities of 3.93 and 2.07 × 10⁵ m/s. With one relaxation time, the current's spin polarisation is 36%, in favour of the majority spin.", "The remaining notes are on the crystal's structure and ground state.", "The magnetic order is undecided, since the lowest states are too close to rank with confidence."]}, "run_times": {"this_property": ["r²SCAN single point with band energies, 9 runs (12 atoms, 867 k-points, spin-polarised): from 10 s (bands at 60 k-points) to 27 s (bands at 408 k-points) on 16 vCPUs (AMD EPYC), summing to 2.9 min.", "BoltzTraP2, band interpolation and Boltzmann transport, 4 runs (12 atoms, 16 bands): from 7 s (60 irreducible k-points) to 13 s (960 irreducible k-points) on 4 vCPUs (AMD EPYC), summing to 36 s.", "Together these used 49 vCPU-minutes."]}}